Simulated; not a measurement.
{"formula": "Ca2SnGeSe4", "space_group": "P2/m", "property": "phonon spectrum", "method": {"name": "harmonic phonons by finite displacements in r²SCAN+rVV10", "program": "Our DFT code for the forces and phonopy 4.13 for the interpolation, with our own scripts for the force constants and sums", "known_error": "In our tests of r²SCAN, 11 of 136 crystals with a measured structure had an imaginary mode, and in 7 crystals whose lowest mode was at 20i to 73i cm⁻¹, VASP's lay within 9 cm⁻¹ of it."}, "notes": ["The force constants are from frozen waves at 8 distinct wavevectors, on a superlattice that is at least 8 Å across.", "The LO–TO splitting is from Born charges and ε∞ found by perturbation theory in our DFT code with r²SCAN.", "The optical frequencies at Γ are without the shift of the longitudinal modes.", "The zone's boundary is listed only where a wave doubles the cell.", "The dispersion's lines are in the reciprocal axes of the conventional cell, and run from Γ up to the wave that doubles the primitive cell. A point with * is interpolated, which is least sure for the lowest branches, and can make a real mode imaginary. At ζ = 0 the longitudinal modes have their shift for that direction. On a superlattice under 10 Å across, a low mode with * can be off by half or more, as one was in our test of HfVGe.", "A negative frequency is an imaginary one.", "Wavevectors q are in the reciprocal axes of the conventional cell.", "The values leave out spin–orbit coupling.", "The remaining notes are on the crystal's structure and ground state.", "The gap in r²SCAN+rVV10 is typically 20 to 30% too narrow, by our tests."], "caution": "Some of these results are doubtful; see the notes after them.", "structure": {"cell": {"a": 7.2, "b": 4.152, "c": 7.248, "beta": 109.29}, "sites": [["Ca", "1a", 0, 0, 0], ["Ca", "1e", 0.5, 0.5, 0], ["Sn", "1f", 0, 0.5, 0.5], ["Ge", "1g", 0.5, 0, 0.5], ["Se", "2m", 0.2585, 0, 0.7521], ["Se", "2n", 0.2592, 0.5, 0.2543]], "relaxed_in": "r²SCAN+rVV10", "starting_structure": "a calculated one from the Alexandria database"}, "values": {"has_imaginary_modes": true, "most_imaginary_frequency_cm-1": -60, "most_imaginary_at": "q = (0, 1/2, 0)", "highest_frequency_cm-1": 254, "optical_frequencies_at_gamma_cm-1": [-46, -28, 50, 61, 67, 78, 99, 110, 114, 127, 132, 136, 138, 145, 159, 162, 171, 181, 190, 216, 224], "highest_longitudinal_frequency_at_gamma_cm-1": 254, "frequencies_at_zone_boundary_cm-1": {"q = (0, 1/2, 0)": [-60, 50, 59, 70, 80, 80, 84, 90, 92, 96, 104, 113, 119, 121, 134, 146, 146, 153, 162, 173, 192, 198, 202, 215], "q = (1/2, 0, 1/2)": [-54, 47, 48, 53, 54, 61, 69, 71, 80, 92, 99, 115, 119, 135, 147, 148, 151, 155, 159, 189, 190, 195, 205, 211], "q = (1/2, 1/2, 1/2)": [-54, -10, 41, 61, 65, 65, 69, 76, 98, 104, 108, 111, 125, 134, 134, 136, 142, 159, 162, 174, 183, 192, 222, 224], "q = (0, 1/2, 1/2)": [-52, 63, 67, 70, 76, 82, 90, 95, 98, 106, 111, 111, 113, 120, 121, 125, 135, 140, 168, 184, 198, 198, 210, 221], "q = (1/2, 1/2, 0)": [-45, 24, 30, 63, 85, 90, 92, 100, 101, 106, 110, 115, 115, 116, 122, 128, 136, 149, 168, 175, 184, 200, 218, 224], "q = (0, 0, 1/2)": [-43, -26, 52, 54, 79, 82, 82, 83, 92, 99, 105, 109, 110, 115, 117, 125, 140, 164, 173, 186, 192, 195, 220, 254], "q = (1/2, 0, 0)": [-39, 48, 54, 63, 76, 76, 85, 86, 94, 99, 102, 107, 110, 118, 119, 123, 149, 152, 165, 185, 195, 210, 221, 237]}, "dispersion_cm-1": {"(ζ, 0, 0)": {"ζ = 0": [-46, 0, 0, 0, 9, 61, 66, 78, 93, 106, 110, 114, 130, 135, 136, 138, 145, 159, 163, 180, 190, 211, 218, 239], "ζ = 1/8*": [-45, 17, 19, 20, 26, 62, 70, 79, 93, 106, 108, 112, 131, 133, 135, 138, 143, 160, 161, 181, 191, 211, 219, 239], "ζ = 1/4*": [-43, 32, 36, 37, 51, 64, 79, 84, 91, 102, 105, 107, 126, 129, 131, 135, 142, 157, 162, 183, 193, 211, 219, 238], "ζ = 3/8*": [-40, 43, 50, 53, 69, 73, 84, 90, 90, 96, 101, 108, 117, 120, 124, 128, 146, 154, 164, 185, 195, 210, 220, 238], "ζ = 1/2": [-39, 48, 54, 63, 76, 76, 85, 86, 94, 99, 102, 107, 110, 118, 119, 123, 149, 152, 165, 185, 195, 210, 221, 237]}, "(0, ζ, 0)": {"ζ = 0": [-28, 0, 0, 0, 38, 50, 67, 68, 99, 108, 110, 114, 127, 132, 136, 138, 145, 163, 171, 174, 181, 216, 224, 233], "ζ = 1/8*": [-26, 24, 25, 48, 51, 53, 71, 81, 96, 107, 108, 112, 130, 130, 131, 138, 141, 158, 172, 178, 179, 210, 220, 232], "ζ = 1/4*": [-19, -12, 45, 66, 70, 79, 83, 91, 102, 103, 108, 117, 118, 127, 130, 131, 140, 151, 170, 174, 187, 201, 209, 227], "ζ = 3/8*": [-50, 28, 60, 71, 82, 82, 88, 89, 97, 100, 109, 115, 117, 123, 131, 137, 145, 149, 163, 173, 195, 197, 201, 220], "ζ = 1/2": [-60, 50, 59, 70, 80, 80, 84, 90, 92, 96, 104, 113, 119, 121, 134, 146, 146, 153, 162, 173, 192, 198, 202, 215]}, "(0, 0, ζ)": {"ζ = 0": [-46, -20, 0, 0, 0, 52, 61, 67, 78, 100, 110, 114, 129, 136, 138, 145, 159, 163, 170, 175, 184, 190, 224, 254], "ζ = 1/8*": [-46, -20, 19, 20, 26, 54, 62, 71, 79, 102, 107, 112, 131, 133, 136, 142, 156, 160, 171, 179, 186, 191, 223, 254], "ζ = 1/4*": [-44, -21, 38, 38, 52, 60, 65, 81, 84, 100, 105, 108, 126, 129, 133, 136, 145, 162, 172, 183, 188, 193, 222, 254], "ζ = 3/8*": [-43, -24, 49, 50, 69, 71, 76, 90, 92, 95, 97, 113, 117, 122, 125, 127, 141, 164, 173, 185, 191, 194, 220, 254], "ζ = 1/2": [-43, -26, 52, 54, 79, 82, 82, 83, 92, 99, 105, 109, 110, 115, 117, 125, 140, 164, 173, 186, 192, 195, 220, 254]}}, "density_of_states": {"bin_width_cm-1": 20, "percent_of_modes": [1, 3, 5, 12, 14, 14, 14, 7, 7, 7, 7, 3, 0], "percent_imaginary": 4.3}, "mean_frequency_cm-1": null, "zero_point_energy_meV_per_atom": null, "vibrational_entropy_J_per_K_mol_atoms": null, "isochoric_heat_capacity_J_per_K_mol_atoms": null}, "ground_state": {"method": "r²SCAN+rVV10", "program": "our DFT code", "energy_above_hull_meV_per_atom": 103, "magnetic_order": "none"}, "notes_on_the_results": {"notes": ["There are imaginary modes at 8 of the 8 wavevectors that were calculated. The lowest calculated mode is 60i cm⁻¹ at q = (0, 1/2, 0). It has 75% of its kinetic energy on Ge and 24% on Se. Ge moves furthest. So the crystal would distort at 0 K, unless zero-point motion prevents it. Heat can make such a structure stable, which harmonic phonons can't show.", "The sums over the modes don't count as values, since they need every mode to be real. With every imaginary mode, which is 4.3% of all, taken as a real one of the same size, the sums over the zone give a mean frequency of 120 cm⁻¹, a zero-point energy of 22.3 meV per atom, and at 298 K an entropy of 42.5 and a heat capacity of 24.1 J/(K·mol of atoms)."]}, "run_times": {"this_property": ["Our DFT code, r²SCAN+rVV10 single point, 25 runs (8 atoms, 128 k-points): 25 to 61 s each on 4 vCPUs (Intel Xeon), summing to 20 min.", "Our DFT code, r²SCAN+rVV10 single point, 53 runs (16 atoms): from 16 s to 46 s (both of those: 64 k-points) on 16 vCPUs (Intel Xeon), summing to 22 min.", "Our DFT code, r²SCAN DFPT permittivity and Born charges with their ground state (8 atoms, 120 k-points, 504-point k-mesh for the density and further k-points of its own for the field's response): 2.8 min on 16 vCPUs (Intel Xeon).", "phonopy, phonon spectrum and thermal properties from given force constants (8 atoms): 3 s on 4 vCPUs (AMD EPYC).", "phonopy, phonon density of states from given force constants (8 atoms): 2 s on 4 vCPUs (AMD EPYC).", "phonopy, phonon dispersion from given force constants (8 atoms): 1 s on 4 vCPUs (AMD EPYC).", "Together these used 7.9 vCPU-hours."]}}